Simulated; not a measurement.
{"subject": "Segregation of N to the coincidence interface of Cu(111) with β-Si3N4(0001)", "series": ["Guests at the coincidence interface of Cu(111) with β-Si3N4(0001), in which the guest changes", "N at the interfaces of Cu (fcc), in which the other material or the faces that meet changes"], "method": "Plane-wave PAW r²SCAN, at a cutoff of 510 eV, with no spin–orbit coupling, zero-point energy or entropy. The periodic cell has 116 sites and one guest for every 0.50 nm² of the interface, 7.6 Å from its images. Its size is fixed, and its second interface, whose atoms are held, is 14.0 Å away across the Cu. The learned potential PET-MAD proposed forms at the interface from 58 starts. r²SCAN relaxed 6 of those forms, mostly the likeliest to be lowest. The perfect crystal, in a cell of 108 sites, was searched likewise. The starts had the guest both on sites and in holes, and an atom that it replaces goes to the perfect crystal. A guest beside a vacancy wasn't tried, and a large one may lie lower there. Nor was it tried on the sites of the Si3N4 or inside that, where it may lie lower. Relaxations ran to 0.015 eV/Å, looser than the program's default, on 6 k-points with a Gaussian smearing of 0.25 eV. Each energy is a single point on 42 k-points, at a smearing of 0.15 eV, with a search for lower electronic states, extrapolated to no smearing. In those the program solves a few k-points and interpolates to the rest, which isn't its default, and the search's trials take a coarser mesh. The other cells' meshes are about as dense. The other methods are such single points on r²SCAN's lowest structures, scaled to their own volume of Cu: PBEsol (480 eV, lengths × 0.9964) and RPBE (480 eV, lengths × 1.0269). Neighbours are an element's atoms up to 1.25 times as far as its nearest. A segregation energy is a form's energy less that of the guest's lowest form in the perfect crystal, so a negative one means that the interface binds it. Whether the guest would dissolve or precipitate isn't tested.", "known_errors": "In our tests on 6 cases at interfaces, twice the area moved the lowest segregation energy by 0.04 eV on average (8% of the mean size, and at most 0.11 eV), and the change in the work of separation by 0.07 eV on average (8% of the mean size, and at most 0.18 eV). Harder searches on other potentials found a form over 0.05 eV lower, in the bulk or at the interface, in none of 20 random cases, and on the faces in 4 of 20. None of those tests had a compound wire or SiO2. ", "lab_check": "Too few measurements could be compared to pass or fail our segregation energies at interfaces. Against the only one, a loosely measured enthalpy at Al's interface with Al₂O₃, r²SCAN bound the guest too weakly, by 57% of the measured size.", "clean_interface": {"method": "r²SCAN", "surface_cells_of_wire_and_partner": [9, 1], "angle_between_their_shortest_lattice_vectors_deg": 0.0, "wire_strain_percent": 0, "partner_principal_strains_percent": [-0.3, -0.3], "wire_thickness_A": 14.0, "partner_thickness_A": 11.8, "wire_atoms_in_a_full_layer": 9, "wire_atoms_added_at_the_interface": -3, "wires_outer_layers": [{"atoms": 6, "spacing_from_the_partners_first_layer_A": 1.36}], "pairs_across_the_interface": {"Cu-N": {"shortest_A": 2.0, "within_2.44_A": {"pairs_per_nm2": 12.0, "mean_A": 2.01}}, "Cu-Si": {"shortest_A": 2.43, "within_2.92_A": {"pairs_per_nm2": 12.0, "mean_A": 2.51}}}, "work_of_separation_J_m2": 2.74, "parted_face": "The faces keep the interface's own arrangement or number of atoms, so they aren't both perfect.", "work_of_adhesion_against_a_perfect_face_J_m2": 2.17, "work_of_parting_one_layer_within_the_wire_J_m2": 2.68, "found_by": "learned potentials' searches over translations and the number of the wire's atoms, with the lowest forms relaxed in r²SCAN. The orientation and termination were chosen, and the interface was kept sharp."}, "in_the_perfect_crystal": [{"form": "interstitial", "r²SCAN": {"nearest_site_of_the_clean_cell_A": 1.79, "guest_to_neighbours_A": {"Cu": [1.91, 1.91, 1.91, 1.91, 1.91, 1.91]}, "guest_Voronoi_volume_A3": 7.0, "largest_move_of_the_host_A": 0.13, "guest_Bader_charge_e": -1.26}}, {"form": "off its site, with one Cu site left empty 1.6 Å away", "r²SCAN": {"site_without_the_guest": {"neighbours": "12 Cu at a mean 2.53 Å", "Voronoi_volume_A3": 11.4}, "guest_off_that_site_A": 1.63, "guest_to_neighbours_A": {"Cu": [1.88, 1.89, 1.89, 1.89, 1.98]}, "guest_Voronoi_volume_A3": 9.6, "largest_move_of_the_host_A": 0.1, "guest_Bader_charge_e": -1.16, "above_the_lowest_eV": 0.8}}], "at_the_interface": [{"form": "interstitial, 0.9 Å from the plane", "such_places_per_nm2": 6.02, "r²SCAN": {"nearest_site_of_the_clean_cell_A": 1.53, "guest_to_neighbours_A": {"Si": [1.74], "Cu": [1.94, 1.95, 2.11, 2.11]}, "guest_Voronoi_volume_A3": 9.3, "largest_move_of_the_host_A": 0.43, "guest_Bader_charge_e": -1.66, "segregation_energy_eV": -1.94}}, {"form": "off its site, 1.0 Å from the plane, with one Cu site left empty 1.8 Å away", "such_places_per_nm2": 6.02, "r²SCAN": {"site_without_the_guest": {"neighbours": "1 N at a mean 2.01 Å, 7 Cu at a mean 2.57 Å and 3 Si at a mean 2.94 Å", "Voronoi_volume_A3": 12.8}, "guest_off_that_site_A": 1.81, "guest_to_neighbours_A": {"Si": [1.74], "Cu": [1.93, 1.96, 2.02]}, "guest_Voronoi_volume_A3": 11.2, "largest_move_of_the_host_A": 0.45, "guest_Bader_charge_e": -1.64, "segregation_energy_eV": -1.38}}, {"form": "off its site, 1.0 Å from the plane, with one Cu site left empty 1.5 Å away", "such_places_per_nm2": 6.02, "r²SCAN": {"site_without_the_guest": {"neighbours": "1 N at a mean 2.00 Å, 7 Cu at a mean 2.52 Å and 2 Si at a mean 2.69 Å", "Voronoi_volume_A3": 12.2}, "guest_off_that_site_A": 1.54, "guest_to_neighbours_A": {"Si": [1.75], "Cu": [1.94, 1.94, 2.04]}, "guest_Voronoi_volume_A3": 10.7, "largest_move_of_the_host_A": 0.23, "guest_Bader_charge_e": -1.64, "segregation_energy_eV": -1.31}}, {"form": "interstitial, 1.6 Å from the plane", "such_places_per_nm2": 2.01, "r²SCAN": {"nearest_site_of_the_clean_cell_A": 1.79, "guest_to_neighbours_A": {"Cu": [1.93, 1.94, 1.94, 1.95, 1.95, 1.96]}, "guest_Voronoi_volume_A3": 7.5, "largest_move_of_the_host_A": 0.19, "guest_Bader_charge_e": -1.28, "segregation_energy_eV": -0.39}}, {"form": "interstitial, 1.7 Å from the plane", "such_places_per_nm2": 2.01, "r²SCAN": {"nearest_site_of_the_clean_cell_A": 1.76, "guest_to_neighbours_A": {"Cu": [1.9, 1.91, 1.91, 1.92, 1.92, 1.92]}, "guest_Voronoi_volume_A3": 7.0, "largest_move_of_the_host_A": 0.17, "guest_Bader_charge_e": -1.32, "segregation_energy_eV": -0.35}}, {"form": "in place of Cu, 3.2 Å from the plane (the roomiest site)", "such_places_per_nm2": 6.02, "r²SCAN": {"site_without_the_guest": {"neighbours": "10 Cu at a mean 2.51 Å", "Voronoi_volume_A3": 13.0}, "guest_off_that_site_A": 0.98, "guest_to_neighbours_A": {"Cu": [1.9, 1.95, 1.99, 2.09, 2.1]}, "guest_Voronoi_volume_A3": 10.8, "largest_move_of_the_host_A": 0.31, "guest_Bader_charge_e": -1.13, "segregation_energy_eV": 0.36}}], "lowest_form": {"segregation_energy_eV": {"r²SCAN": -1.94, "PBEsol": -1.73, "RPBE": -1.77}, "agreement": "The methods agree on the sign. In r²SCAN, PBEsol and RPBE the interface binds the guest. They span 0.21 eV, or 11% of the largest."}, "cohesion": {"method": "The cell is parted between its two materials by 13 Å of vacuum, with a dipole correction, and relaxed. The change in the work of separation is the guest's energy on the faces less that in its lowest form at the interface (Rice and Wang's measure), so a positive one strengthens it and a negative one embrittles it. This is ideal brittle parting, with no plasticity, and it matters only as far as the guest gathers there. r²SCAN relaxed 8 of the potential's forms on the faces. The two materials stay joined at the cell's second interface.", "lab_check": "This sort missed its lab check, of the sign of a guest's effect on adhesion. With the guest in the lowest form that counted on either face, r²SCAN (in some cases r²SCAN+rVV10) had the right sign in 12 of 13 cases where it lowers a measured adhesion, and in 6 of 11 where it raises one (3 of 11 before we found values on oxides' faces unsound, and stopped counting them). With the guest kept on the wire's face those were 9 of 13 and 9 of 11. Most of the measurements are loose, and a bare face can be far more reactive than a real one.", "doubts": ["Some of these results are doubtful; see the notes after them."], "with_the_guest_on_the_face_of_the_wire": {"form": "added, 1.0 Å beyond the outermost plane of the face of Cu", "r²SCAN": {"guest_to_neighbours_A": {"Cu": [1.8, 1.8, 1.8]}, "largest_move_of_the_host_A": 0.14, "guest_Bader_charge_e": -1.02, "change_in_work_function_eV": 0.8, "segregation_energy_eV": -1.33}, "change_in_work_of_separation_eV_per_guest": {"r²SCAN": 0.61, "PBEsol": 0.35, "RPBE": 0.49}}, "with_the_guest_on_the_face_of_the_other_material": {"form": "added, 0.7 Å beyond the outermost plane of the face of Si3N4", "r²SCAN": {"guest_to_neighbours_A": {"N": [1.24]}, "largest_move_of_the_host_A": 1.21, "guest_Bader_charge_e": -0.7, "change_in_work_function_eV": 0.13}}, "notes_on_the_results": {"doubts": ["In r²SCAN, on the faces, the final single point has forces of up to 0.29 eV/Å, so the form may lie somewhat lower.", "The clean Cu parts more easily within itself, so this isn't where the joint would break, and its own atoms may also gain by staying on the other face.", "So its faces are metastable, and the value of a guest that disturbs them is unsure by up to about 0.7 eV.", "The bare Si3N4 is rough and soft. "]}}, "structure": {"about": "The lowest form at the interface, relaxed in r²SCAN, in Å, from the guest outwards. The interface is normal to z.", "cell": [[7.585, 0.0, 0.0], [-3.792, 6.569, 0.0], [0.0, 0.0, 25.863]], "atoms": "N 0.00 0.00 0.00; Si -0.68 0.37 1.55; Cu 1.85 0.55 0.22; Cu 0.43 -1.89 0.19; Cu 0.37 1.21 -1.69; Cu -0.86 -0.96 -1.68; Cu 1.75 -0.99 -1.84; N -0.91 2.08 1.53; N -2.23 -0.37 1.64; Cu -2.17 -1.87 0.27; N 0.14 -0.13 3.04; Cu -2.13 1.23 -1.86; N 1.66 -2.14 1.70; N 1.84 2.05 1.66; Cu -3.30 0.46 0.21; Cu 3.00 -1.79 0.23; Si 0.48 3.11 1.64; Si 1.55 -1.14 3.08; Cu 2.99 1.19 -1.85; Cu 0.43 -3.19 -1.85; Cu 0.42 -0.23 -3.83; Si -2.50 2.75 1.65; N 2.93 -0.11 3.03; Cu -0.83 1.95 -3.84; Cu -2.11 -0.25 -3.84; Si 2.71 1.60 3.09; Si -3.07 -0.81 3.08; Si -0.66 0.34 4.52; Cu -0.86 -2.40 -3.81; Cu 1.66 1.95 -3.82; Cu 4.21 -1.00 -1.80; Cu 2.95 -3.18 -1.84; Cu 1.68 -2.42 -3.88; Cu 2.95 -0.24 -3.91; N -0.87 2.06 4.52; N -2.24 -0.37 4.54; N -3.30 2.30 3.12; Cu -4.46 2.60 0.23; N 1.52 -2.09 4.55; N 1.92 2.07 4.56; Cu -3.38 1.96 -3.91; Si 0.52 3.08 4.57; Si -2.45 2.76 4.56; N 4.33 -2.53 3.13; Cu -0.85 0.52 -5.91; N 0.14 -0.14 5.99; Cu 0.41 -1.67 -5.91; Cu 1.67 0.52 -5.93; Cu 4.21 -2.42 -3.88; Si 1.54 -1.16 6.00; Cu -2.11 -1.67 -5.92; Cu 0.41 2.70 -5.92; Cu 5.45 -3.19 -1.76; N 2.94 -0.13 6.00; Si 2.73 1.58 6.00; Si -3.06 -0.82 6.00; Cu 2.95 -1.68 -5.95; Cu -2.10 2.70 -5.94; Cu -3.37 0.52 -5.95; N -3.27 2.29 6.01; Si -0.66 0.34 7.46; N -2.24 -0.37 7.45; N -0.86 2.06 7.47; N 4.34 -2.54 6.02; N 1.52 -2.11 7.45; N 1.93 2.07 7.46; Cu -4.65 2.72 -5.90; Cu -0.84 -0.91 -7.96; Si 0.52 3.08 7.47; Cu 0.40 1.27 -8.01; Cu 1.67 -0.93 -7.99; Si -2.44 2.74 7.47; Cu -2.10 1.28 -8.01; Cu 0.41 -3.12 -7.97; Cu 2.94 1.28 -7.98; N 0.15 -0.15 8.92; Cu 4.22 -0.93 -7.99; Cu 2.95 -3.14 -8.03; Si 1.54 -1.17 8.91; N 2.94 -0.14 8.93; Si 2.74 1.58 8.91; Si -3.06 -0.83 8.91; N -3.27 2.28 8.92; Cu 0.41 -0.16 -10.05; Cu 5.46 -3.11 -7.97; Cu -2.07 -0.15 -10.03; N 4.34 -2.55 8.93; Cu -0.85 -2.36 -9.99; Cu 1.64 2.04 -10.03; Si -0.65 0.33 10.40; Cu 2.94 -0.17 -10.02; Cu 1.67 -2.41 -10.04; Cu -0.85 2.02 -10.33; N -2.23 -0.36 10.35; N -0.86 2.04 10.44; N 1.54 -2.13 10.35; N 1.92 2.06 10.35; Cu -3.37 2.02 -10.05; Si 0.52 3.08 10.40; Si -2.44 2.72 10.40; Cu 4.20 -2.37 -10.06; N 0.16 -0.16 11.83; Si 1.51 -1.19 11.79; Cu 0.41 -1.66 -12.01; N 2.94 -0.14 11.80; Cu 1.67 0.70 -12.03; Si -3.03 -0.85 11.79; Si 2.74 1.61 11.79; Cu -2.07 -1.57 -12.01; Cu -0.79 0.51 -12.39; Cu 2.84 -1.66 -12.03; Cu -3.28 0.53 -12.03; N -3.27 2.27 11.83; Cu 0.44 2.87 -12.39; N 4.34 -2.54 11.83; Cu -2.22 2.75 -12.39; Cu -4.70 2.80 -12.01"}, "run_times": ["relaxations with the learned potential PET-MAD, which propose the guest's sites, 3 runs (108 to 116 atoms): 190 to 485 s each on 16 vCPUs (AMD EPYC).", "r²SCAN relaxation, 27 runs (108 to 117 atoms): 95 to 795 s each on 8 vCPUs (AMD EPYC, Intel Xeon).", "r²SCAN single point, with a search for lower electronic states, in the DFT code, 5 runs (108 to 117 atoms): 29 to 72 s each on one H200.", "r²SCAN single point, with a search for lower electronic states, in the DFT code, 8 runs (108 to 117 atoms): 324 to 468 s each on 16 vCPUs (AMD EPYC).", "PBEsol stresses of the perfect crystal, for its lattice, in the DFT code (1 atoms): 4 s on 16 vCPUs (AMD EPYC).", "PBEsol single point, with a search for lower electronic states, in the DFT code, 6 runs (108 to 117 atoms): 22 to 32 s each on one H200.", "RPBE stresses of the perfect crystal, for its lattice, in the DFT code (1 atoms): 5 s on 16 vCPUs (AMD EPYC).", "RPBE single point, with a search for lower electronic states, in the DFT code, 6 runs (109 to 117 atoms): 24 to 31 s each on one H200.", "RPBE single point, with a search for lower electronic states, in the DFT code (108 atoms): 30 s on one H100.", "r²SCAN single point, with a search for lower electronic states, in the DFT code (117 atoms): 43 s on one H100.", "PBEsol single point, with a search for lower electronic states, in the DFT code (116 atoms): 34 s on one H100."]}